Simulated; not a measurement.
{"defect": "a vacancy of O", "passivant": "2 H", "place": "1.9 Å into the amorphous GeO₂ from interface 1, Ge(001) under GeO₂", "stack": "GeO₂ on Ge(001)", "series": ["the passivants of one O vacancy (at O141, a vacancy of O) in a stack of GeO₂ on Ge(001), by the passivant", "2 H at the O vacancy of amorphous GeO₂ in a stack of GeO₂ on Ge(001), by its depth at interface 1, Ge(001) under GeO₂"], "model": "The clean cell has 193 atoms and is 11.4 × 11.4 Å in the plane. It repeats 18 Å of Ge and 11 Å of amorphous GeO₂, with no vacuum. In the plane the Ge has r²SCAN's lattice constant (a = 5.677 Å). The film is one small, fully bonded network of about 3.6 g/cm³, which stands in for the glass. The channel's atoms with one, two and three bonds to O number 4, 4 and 0 at interface 1, and 1, 4 and 3 at interface 2. The cell is one of 48 networks that were annealed by switching bonds under a model of springs, with six H atoms on chosen sorts of site. The learned potential PET-MAD relaxed the lowest, and r²SCAN chose among eight for a low energy, a clean gap, a small field in the channel and a usual density. The cell was aged until 47 anneals and pushes with PET-MAD proposed nothing that r²SCAN put 0.01 eV lower. r²SCAN then relaxed its atoms and its period. A real interface has many local structures, and this is only one.", "method": "Plane-wave PAW DFT in our DFT code, with waves that fade out about a cutoff of 510 eV and end at 561, the one k-point (¼, ¼, ¼) and 0.01 eV of Gaussian smearing. The meta-GGA r²SCAN and the screened hybrid HSE06 each relaxed all the atoms, at a fixed lattice. The learned potential PET-MAD, which knows no charge, relaxed 48 starts of the bare defect and 54 with the passivant, and proposed their forms. Rough neutral single points, and then the relaxed states' orbitals, suggested which charges could be stable with the Fermi level between about -1.6 and 1.7 eV on HSE06's scale below. No charge past ±4 was tried, nor past ±2 in a cell that differs from the clean one only by an O atom or an added H. r²SCAN relaxed the likeliest forms, and any that were built by rule, with the charge +2 or 0 when bare and +2, +1 or 0 with the passivant. In each charge that the bare defect or the passivated one held, it also relaxed any new form among the lowest two that another learned potential found from those forms and 32 or more distortions. For the bare and the passivated defect that search had two rounds, whose starts and forms are counted together, repeats included. The second had more and other distortions, and handed up to twice as many forms to r²SCAN. HSE06 relaxed the lowest of them, and further starts. Each charge's lowest state was then solved again with a free spin and a search for lower electronic states. A charge counts only if it stays at the defect, and its periodic images are removed by this study's own solution of Komsa and Pasquarello's model for layered dielectrics. The single points are only of the charges that HSE06 holds. So small a cell can't show a shallow level. A layer's band edges are calculated apart, in the same functional on a k-mesh, and lined up by the potential at its inner atoms. They are the bulk material's, and lack a thin layer's confinement, though a monolayer's are those of the lone sheet. A crystal's have r²SCAN's shift from spin–orbit coupling, which nothing else has, and a glass's lie in the tails of its bands. No energy has vibrations or temperature.", "known_errors": "Against 10 measured activation energies of H₂'s reaction with dangling bonds and of the H's loss, with zero-point terms, HSE06 was 0.35 eV off on average (16% of their size). That missed our marks, but beat predicting no change between like cases. The others' mean misses were: HISS 0.36 eV (17%), r²SCAN 0.39 eV (18%). At the Si and Ge of a channel, its barriers counted from H₂ in the gas were on average 0.33 eV too low (21%), and its energies to free an H atom 0.48 eV too high (18%). Some of the measured barriers count from H₂ dissolved in the oxide, which could move that first error by 0.1 eV (6%) either way. Those are all in Si, SiGe, SiC or SiO₂, and no other material's, passivant's or step's energy was checked. r²SCAN's anharmonic X–H stretches were on average 2.6% from 12 measured ones, some of them on free surfaces. That failed our check, as it did no better between like cases than predicting no change. Against 10 measured levels of dangling bonds at Si and SiC under SiO₂, HSE06 was 0.58 eV off on average (28% of the gap). That failed our check, as it did no better between like cases than predicting no change. On Si its +1/0 levels were on average 0.31 eV too low (28%), and its 0/−1 levels 0.13 eV too high (12%). On SiC those of a C adatom over a second-layer C, which may not be the measured centre, were 2.01 eV too high (62%). Against 46 measured levels of main-group defects in bulk crystals, placed in the middle of such stacks' channels, HSE06 gave a value for 43, and was 0.13 eV off on average (7% of the gap). That missed our marks, but beat predicting no change between like cases. Against 24 measured levels of transition metals placed likewise, HSE06 was 0.18 eV off on average (13% of the gap). That passed our check. Against 9 measured levels in insulators, which are less surely assigned, HSE06 gave a value for 7, and was 0.54 eV off on average (8% of the insulator's calculated gap), mostly too low. That missed our marks, but beat predicting no change between like cases. Against 36 measured valence offsets at insulators, HSE06 was 0.73 eV off on average (36% of their size), mostly too low. That missed our marks, but beat predicting no change between like cases. HSE06's isotropic hyperfine couplings were a median of 22% from 9 measured ones. That missed our marks, but beat predicting no change between like cases. This stack's HSE06 barrier for holes from Ge into amorphous GeO₂, as a mean over its interfaces, is 0.64 eV (16%) under the median of 3 laboratories' measurements, which span 0.9 eV. A 4×4 k-mesh moved r²SCAN's formation energies of seven defects by up to 0.03 eV (about 1%) in a stack on Si that is 12 Å wide, and a Si vacancy's by 0.18 eV (about 5%) in one of 11 Å. The search for forms had one round unless the method says two, and it can miss a lower one, above all in a glass. After one round, a harder search put some charge over 0.1 eV lower in r²SCAN in 18 of 70 random defects, by 0.55 eV on average (19% of those formation energies) and up to 1.3. After two, a third round did so in 8 of 50 others, by 0.47 eV on average (23% of those formation energies) and up to 1.0. A state with fewer than two unpaired electrons had our DFT code's light search for lower electronic states, and its standard one lowered none of 180 such states. In 139 defects, VASP's r²SCAN levels on the same structures differed by 0.02 eV on average (0.8% of the first layer's HSE06 gap). In 73 cases drawn at random, a wider search from another seed found a passivated form over 0.1 eV lower in r²SCAN for 21, by up to 3.44 eV (74% of its binding energy). In 69 cases, VASP's r²SCAN binding energy on the same structures differed by 0.03 eV on average (0.5%).", "notes": ["In HSE06's charge +2 the passivant has left the vacancy's neighbours, and bonds only to O192 and O105. That charge's energies and levels are those of the open vacancy with the passivant beside it.", "In HSE06's charge 0 the passivant has left the vacancy's neighbours, and bonds only to O145 and O147. That charge's energies and levels are those of the open vacancy with the passivant beside it.", "The lone interstitial: In HSE06's charge +1 it brings the new bond O136–H194. In HSE06's charge −1 it brings the new bond O193–H194.", "Bare: Other charges were tried only in r²SCAN, which gave none that HSE06 took up. This cell can't show a shallow level.", "Bare: The defect may have further levels in its own layer's wider gap, since a charge whose orbital lies in the bands of Ge can't be kept on it here.", "With the passivant: In HSE06's charge 0 the defect's rebonding has left Ge92 short of a bond, about 3 Å away and 0.7 Å into the Ge from interface 1, Ge(001) under GeO₂. A carrier on such an atom counts as staying at the defect, but the place given and the model of the images don't follow it there. ", "With the passivant: The defect may have further levels in its own layer's wider gap, since a charge whose orbital lies in the bands of Ge can't be kept on it here.", "With the passivant: In charge 0 it lies 3.1 Å into the amorphous GeO₂ from interface 1, Ge(001) under GeO₂.", "With the passivant: At a level outside the gap of Ge, one of the two charges would in time give its carrier to those bands. It stays at the defect here, since this thin cell's gap is wider or its own atoms hold it."], "conventions": "Edges, levels and orbitals count from each functional's own valence edge of Ge, where that layer comes nearest to the bare defect, though a lone interstitial inside that layer counts from the edge at its own place. A built-in field makes that edge vary with depth, which moves any energy that changes the charge. A binding energy is what it takes to remove the passivant, and a reaction energy is negative where passivation gives energy off. An energy at an edge or at mid-gap has the Fermi level there in Ge, and each defect in its lowest held charge. Atoms keep their numbers in the clean stack, added ones follow those, and z runs across the layers. Each near atom is at its periodic image nearest the defect, so a bond may cross the cell's edge. An IAO charge is an atom's charge in our DFT code's intrinsic atomic orbitals.", "band_edges_eV": {"HSE06": {"Ge": {"valence": 0.0, "conduction": 0.67}, "amorphous GeO₂": {"valence": -3.5, "conduction": 1.69}}, "HISS": {"Ge": {"valence": 0.0, "conduction": 0.93}, "amorphous GeO₂": {"valence": -4.0, "conduction": 2.28}}, "TASK": {"Ge": {"valence": 0.0, "conduction": 0.73}, "amorphous GeO₂": {"valence": -3.08, "conduction": 2.15}}, "r²SCAN": {"Ge": {"valence": 0.0, "conduction": 0.26}, "amorphous GeO₂": {"valence": -2.82, "conduction": 1.12}}, "G₀W₀ from HSE06, in the bulk crystal, on HSE06's scale, with no like correction to the defect's levels": {"known_error": "G₀W₀'s edges aren't shown to be better than the hybrids'.", "Ge": {"valence": -0.51, "conduction": 0.27}}}, "binding_energy_eV": {"against 2 free H atoms": {"with both in charge 0": {"HSE06": 4.63, "HISS": 4.52, "r²SCAN": 4.76}, "at the valence edge": {"HSE06": 4.63, "HISS": 4.59, "r²SCAN": 4.76}, "at mid-gap": {"HSE06": 4.63, "HISS": 4.52, "r²SCAN": 4.76}, "at the conduction edge": {"HSE06": 4.63, "HISS": 4.52, "r²SCAN": 4.76}}, "against 2 separate atoms of interstitial H, as found at one place 5.0 Å into the amorphous GeO₂": {"at the valence edge, where HSE06 gives that the charge +1": {"HSE06": 0.05, "r²SCAN": 0.5}, "at mid-gap, where HSE06 gives that the charge +1": {"HSE06": 0.71, "r²SCAN": 0.76}, "at the conduction edge, where HSE06 gives that the charge −1": {"HSE06": 0.36, "r²SCAN": 0.69}}}, "reaction_energy_at_mid-gap_eV": {"exchanging atoms with H₂ molecules": {"HSE06": -0.1, "HISS": 0.01, "r²SCAN": -0.09}}, "effect on the gap of Ge": {"bare, it is neutral across the gap; with the passivant, it is neutral across the gap, but in charge 0 the passivant has left the vacancy": ["HSE06", "TASK", "r²SCAN"], "bare, it is neutral across the gap; with the passivant, it has a deep level in the gap, but in charge +2 and 0 the passivant has left the vacancy": ["HISS"]}, "lowest_held_charges_as_the_Fermi_level_rises_through_that_gap": {"bare": {"HSE06": ["0"], "HISS": ["0"], "TASK": ["0"], "r²SCAN": ["0"]}, "passivated": {"HSE06": ["0"], "HISS": ["+2", "0"], "TASK": ["0"], "r²SCAN": ["0"]}}, "charge_transition_levels_eV": {"bare": "No deep level was found.", "passivated": {"+2/+1, which are never the lowest together in HSE06": {"HSE06": 0.86, "HISS": 0.96, "TASK": 0.25, "r²SCAN": 0.52}, "+2/0": {"HSE06": -0.1, "HISS": 0.03, "TASK": -0.59, "r²SCAN": -0.3}, "+1/0, which are never the lowest together in HSE06": {"HSE06": -1.07, "HISS": -0.89, "TASK": -1.43, "r²SCAN": -1.11}}}, "agreement_of_the_functionals": {"spread_of_the_binding_energy_at_mid-gap": "0.24 eV, or 5% of HSE06's binding energy", "all_give_the_reaction_with_the_elements_one_sign": false}, "bare_at_mid-gap_in_HSE06": [{"charge": "0", "net_spin_moment_mu_B": 0, "atoms": [{"atom": "Ge126", "bonds_angstrom": {"O147": 1.763, "O145": 1.769, "O156": 1.794, "Ge131": 2.414}, "bond_angles_degrees": [94.1, 105.6, 107.5, 111.3, 113.9, 121.2], "iao_charge": 1.23, "iao_charge_in_the_clean_stack": 1.64}, {"atom": "Ge131", "bonds_angstrom": {"O188": 1.726, "O192": 1.754, "O146": 1.782, "Ge126": 2.414}, "bond_angles_degrees": [94.2, 104.4, 109.9, 112.8, 115.3, 120.1], "iao_charge": 1.25, "iao_charge_in_the_clean_stack": 1.65}], "distances_across_the_defect_angstrom": {"Ge126–Ge131": 2.41}, "new_bonds_angstrom": {"Ge126–Ge131": 2.41}, "largest_move_of_a_host_atom_angstrom": {"within 5 Å": 0.67, "beyond": 0.4}, "included_correction_for_periodic_images_eV": 0.0}], "passivated_in_HSE06": [{"charge": "+2", "net_spin_moment_mu_B": 0, "atoms": [{"atom": "H194", "bonds_angstrom": {"O192": 0.983}, "iao_charge": 0.41}, {"atom": "H195", "bonds_angstrom": {"O105": 1.026}, "iao_charge": 0.4}, {"atom": "Ge126", "bonds_angstrom": {"O145": 1.742, "O147": 1.755, "O156": 1.778, "Ge131": 2.433}, "bond_angles_degrees": [92.4, 100.2, 108.7, 108.9, 117.9, 125.4], "iao_charge": 1.31, "iao_charge_in_the_clean_stack": 1.64}, {"atom": "Ge131", "bonds_angstrom": {"O188": 1.725, "O146": 1.764, "O192": 1.88, "Ge126": 2.433}, "bond_angles_degrees": [95.6, 99.3, 103.0, 112.9, 115.3, 128.7], "iao_charge": 1.19, "iao_charge_in_the_clean_stack": 1.65}], "distances_across_the_defect_angstrom": {"Ge126–Ge131": 2.43}, "new_bonds_angstrom": {"O105–H195": 1.03, "Ge126–Ge131": 2.43, "O192–H194": 0.98}, "largest_move_of_a_host_atom_angstrom": {"within 5 Å": 0.68, "beyond": 0.17}, "included_correction_for_periodic_images_eV": 0.42}, {"charge": "+1", "net_spin_moment_mu_B": 1, "atoms": [{"atom": "H194", "bonds_angstrom": {"O192": 0.99}, "iao_charge": 0.4}, {"atom": "H195", "bonds_angstrom": {"Ge131": 1.505}, "iao_charge": -0.06}, {"atom": "Ge126", "bonds_angstrom": {"O145": 1.783, "O156": 1.797, "O147": 1.816}, "bond_angles_degrees": [103.6, 104.0, 110.1], "iao_charge": 1.22, "iao_charge_in_the_clean_stack": 1.64}, {"atom": "Ge131", "bonds_angstrom": {"H195": 1.505, "O188": 1.715, "O146": 1.742, "O192": 1.877}, "bond_angles_degrees": [100.6, 101.1, 104.0, 111.9, 114.6, 121.0], "iao_charge": 1.39, "iao_charge_in_the_clean_stack": 1.65}], "distances_across_the_defect_angstrom": {"Ge126–Ge131": 3.72}, "new_bonds_angstrom": {"Ge131–H195": 1.5, "O192–H194": 0.99}, "largest_move_of_a_host_atom_angstrom": {"within 5 Å": 0.95, "beyond": 0.13}, "hirshfeld_spins": {"Ge126": 0.43, "O147": 0.13, "Ge91": 0.08, "O145": 0.07}, "hyperfine_couplings_MHz": [{"atom": "Ge126", "isotope": "Ge-73", "isotropic": -652.8, "principal_values": [-685.6, -637.1, -635.6]}, {"atom": "O145", "isotope": "O-17", "isotropic": -79.0, "principal_values": [-103.9, -66.9, -66.1]}, {"atom": "O147", "isotope": "O-17", "isotropic": -45.7, "principal_values": [-92.7, -22.7, -21.8]}, {"atom": "O156", "isotope": "O-17", "isotropic": -44.1, "principal_values": [-62.7, -35.1, -34.6]}], "localised_orbitals": [{"eV": 0.34, "spin": "down", "filling": 0.0, "share_on_the_near_atoms": 0.56, "largest_shares": {"Ge126": 0.29, "O147": 0.1, "H99": 0.09, "O145": 0.07}}], "included_correction_for_periodic_images_eV": 0.09}, {"charge": "0", "net_spin_moment_mu_B": 0, "atoms": [{"atom": "H194", "bonds_angstrom": {"O145": 0.965}, "iao_charge": 0.41}, {"atom": "H195", "bonds_angstrom": {"O147": 0.993}, "iao_charge": 0.41}, {"atom": "Ge126", "bonds_angstrom": {"O145": 1.738, "O156": 1.767, "O147": 1.907, "Ge131": 2.445}, "bond_angles_degrees": [96.4, 97.2, 98.6, 106.7, 113.2, 138.6], "iao_charge": 1.14, "iao_charge_in_the_clean_stack": 1.64}, {"atom": "Ge131", "bonds_angstrom": {"O192": 1.719, "O188": 1.723, "O146": 1.766, "Ge126": 2.445}, "bond_angles_degrees": [91.7, 105.8, 112.8, 114.6, 115.2, 116.7], "iao_charge": 1.34, "iao_charge_in_the_clean_stack": 1.65}, {"atom": "Ge92", "bonds_angstrom": {"Ge83": 2.485, "Ge84": 2.486, "Ge97": 2.496}, "bond_angles_degrees": [93.0, 96.9, 98.5], "iao_charge": -0.21, "iao_charge_in_the_clean_stack": 0.45}, {"atom": "O145", "bonds_angstrom": {"H194": 0.965, "Ge126": 1.738}, "bond_angles_degrees": [113.9], "iao_charge": -0.76, "iao_charge_in_the_clean_stack": -0.81}], "distances_across_the_defect_angstrom": {"Ge126–Ge131": 2.45}, "new_bonds_angstrom": {"Ge126–Ge131": 2.45, "O145–H194": 0.97, "O147–H195": 0.99}, "broken_bonds_angstrom": {"Ge92–O145": 3.09}, "largest_move_of_a_host_atom_angstrom": {"within 5 Å": 1.53, "beyond": 0.5}, "included_correction_for_periodic_images_eV": -0.09, "near_atoms_angstrom": {"Ge126": [-0.84, 0.11, -0.45], "O145": [0.6, -0.8, -0.79], "O147": [-0.8, -0.09, 1.45], "H195": [0.02, 0.23, 1.91], "H194": [0.49, -1.75, -0.74], "O156": [-2.32, -0.79, -0.78], "O172": [1.81, 1.97, 0.98], "Ge131": [-1.76, 2.33, -0.91], "Ge129": [-1.45, -1.62, 2.25], "O137": [-1.38, -2.84, 1.05], "O175": [1.39, 0.3, 3.02], "H99": [-0.95, -2.23, -2.75], "O134": [2.05, 2.61, -1.69], "Ge124": [2.72, 1.2, 2.25], "O188": [-1.28, 3.56, 0.19], "O146": [-3.41, 1.76, -0.62], "O190": [-0.2, -1.91, 3.41], "Ge92": [1.15, -0.13, -3.77], "Ge97": [2.85, 1.34, -2.68], "O192": [-1.49, 2.97, -2.48], "Ge109": [1.4, -1.28, 3.82], "O144": [2.11, -4.04, -0.69], "O148": [-0.63, -4.72, -0.76], "Ge83": [0.16, 1.54, -5.31], "Ge84": [2.79, -1.08, -5.37]}}], "hydrogen's_vibrations_in_r²SCAN": {"charge": "0", "stretches_with_only_that_bond's_atoms_moving_per_cm": [{"bond": "O147–H195", "length_angstrom": 0.998, "with_H": {"harmonic": 3118, "anharmonic_fundamental": 2755}, "with_D": {"harmonic": 2270, "anharmonic_fundamental": 2082}}], "harmonic_modes_of_its_H_with_all_other_atoms_held_per_cm": [271, 742, 853, 1201, 3025, 3612], "their_zero_point_energy_eV": {"H": 0.602, "D": 0.426}}, "higher_forms_with_the_passivant": {"charge +2": {"r²SCAN": [{"eV_higher": 0.12, "net_spin_moment_mu_B": 0, "new_bonds_angstrom": {"Ge126–Ge131": 2.45, "O189–H195": 1.04, "O192–H194": 0.99}}, {"eV_higher": 0.29, "net_spin_moment_mu_B": 0, "new_bonds_angstrom": {"Ge126–Ge131": 2.4, "O135–H194": 1.06, "O145–H195": 0.97}, "broken_bonds_angstrom": {"Ge92–O145": 2.69}}, {"eV_higher": 0.34, "net_spin_moment_mu_B": 0, "new_bonds_angstrom": {"Ge126–Ge131": 2.45, "O135–H195": 1.03, "O192–H194": 0.99}}, {"eV_higher": 0.54, "net_spin_moment_mu_B": 0, "new_bonds_angstrom": {"Ge126–Ge131": 2.43, "O146–H195": 0.99, "O147–H194": 0.98}}, {"eV_higher": 1.24, "net_spin_moment_mu_B": 0, "new_bonds_angstrom": {"Ge126–O137": 1.97, "Ge131–H195": 1.51, "O192–H194": 1.0}}, {"eV_higher": 1.35, "net_spin_moment_mu_B": 0, "new_bonds_angstrom": {"Ge126–O137": 1.99, "Ge131–H195": 1.52, "O182–H194": 1.01}}]}, "charge +1": {"r²SCAN": [{"eV_higher": 0.65, "net_spin_moment_mu_B": 1, "new_bonds_angstrom": {"Ge131–H195": 1.59, "O192–H194": 1.02}}]}, "charge 0": {"HSE06": [{"eV_higher": 0.12, "net_spin_moment_mu_B": 0, "new_bonds_angstrom": {"Ge126–H195": 1.5, "Ge131–H194": 1.5}}], "r²SCAN": [{"eV_higher": 0.05, "net_spin_moment_mu_B": 0, "new_bonds_angstrom": {"Ge126–H195": 1.5, "Ge131–H194": 1.5}}, {"eV_higher": 0.26, "net_spin_moment_mu_B": 0, "new_bonds_angstrom": {"Ge126–H195": 1.5, "Ge131–H194": 1.51}}, {"eV_higher": 0.82, "net_spin_moment_mu_B": 0, "new_bonds_angstrom": {"Ge131–H194": 1.48, "O188–H195": 1.02}}, {"eV_higher": 0.87, "net_spin_moment_mu_B": 0, "new_bonds_angstrom": {"Ge131–H194": 1.49, "O192–H195": 1.04}}, {"eV_higher": 1.11, "net_spin_moment_mu_B": 0, "new_bonds_angstrom": {"Ge91–O145": 2.02, "Ge131–H195": 1.51, "O192–H194": 0.99}, "broken_bonds_angstrom": {"Ge126–O145": 2.91}}, {"eV_higher": 1.31, "net_spin_moment_mu_B": 0, "new_bonds_angstrom": {"O182–H194": 1.04, "O192–H195": 1.01}}]}}, "run_times": ["r²SCAN relaxation in our DFT code, 33 runs (192 to 194 atoms): 119 to 1,390 s each on 16 vCPUs (AMD EPYC, AMD EPYC 9755, Intel Xeon, Intel Xeon 6975P-C).", "search of the defect's forms with the learned potential PET-MAD, 7 runs (192 to 194 atoms): 204 to 737 s each on 16 vCPUs (AMD EPYC, Intel Xeon).", "r²SCAN single point with a search for lower states in our DFT code, 5 runs (192 to 194 atoms): 159 to 402 s each on 16 vCPUs (AMD EPYC, AMD EPYC 9755).", "r²SCAN rough single points on the proposed forms in our DFT code, 19 runs (192 to 194 atoms): 54 to 292 s each on 16 vCPUs (AMD EPYC, AMD EPYC 9755, Intel Xeon, Intel Xeon 6975P-C, Intel Xeon Platinum 8488C).", "relaxations with a learned potential, and not DFT, 17 runs (192 to 194 atoms): 4 to 18 s each on one shared H100.", "HSE06 relaxation in our DFT code, 5 runs (192 to 194 atoms): 317 to 1,370 s each on 32 vCPUs (AMD EPYC, Intel Xeon).", "HSE06 single point with a search for lower states in our DFT code (193 atoms): 48 s on one H200.", "HSE06 single point with a search for lower states in our DFT code (192 atoms): 881 s on 32 vCPUs (AMD EPYC).", "HISS single point with a search for lower states in our DFT code (192 atoms): 878 s on 32 vCPUs (AMD EPYC).", "HISS single point with a search for lower states in our DFT code (193 atoms): 60 s on one H200.", "TASK single point with a search for lower states in our DFT code, 2 runs (192 to 193 atoms): 150 to 272 s each on 16 vCPUs (AMD EPYC, Intel Xeon).", "r²SCAN relaxation in our DFT code, 39 runs (193 to 194 atoms): 12 to 32 s each on one H100.", "r²SCAN single point with a search for lower states in our DFT code, 6 runs (194 atoms): 13 to 17 s each on one H100.", "HSE06 relaxation in our DFT code, 4 runs (194 atoms): 18 to 32 s each on one H100.", "HSE06 single point with a search for lower states in our DFT code, 6 runs (194 atoms): 42 to 58 s each on one H100.", "HISS single point with a search for lower states in our DFT code, 3 runs (194 atoms): 56 to 73 s each on one H100.", "TASK single point with a search for lower states in our DFT code, 3 runs (194 atoms): 13 to 19 s each on one H100.", "r²SCAN displacements of hydrogen in our DFT code (194 atoms): 2,564 s on 16 vCPUs (Intel Xeon Platinum 8259CL)."]}